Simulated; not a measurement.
{"formula": "C8H18Cl3FeN2O6", "space_group": "C2", "property": "band gap", "method": {"name": "HSE06, without phonons or spin–orbit coupling", "program": "dft", "known_error": "In our tests on 44 magnetic insulators of 3d metals, HSE06 missed the measured gap, mostly an edge of absorption, by 0.7 eV on average, and was usually too wide."}, "notes": ["The least direct gap is taken within one spin.", "HSE06's band edges were sought on its k-mesh, at points where the ground state's bands lie at or near their edges, and where its own levels pointed to a narrower gap. So a place that symmetry doesn't fix is usually taken from those bands, and is only rough.", "Excitations within a partly filled d shell can absorb light far below this gap.", "Coordinates of k are in the reciprocal axes of the conventional cell.", "The remaining notes are on the crystal's structure and ground state.", "r²SCAN+U+rVV10 can choose the wrong magnetic order, or give one to a crystal that really has none."], "caution": "The crystal's structure or ground state is in some doubt; see the notes after the results.", "values": {"band_gap_eV": 3.41, "gap_type": "between opposite spins", "valence_top_at": "near k = (0.44, 0, −0.33)", "conduction_bottom_at": "Γ", "least_direct_gap_eV": 3.6, "least_direct_gap_at": "near k = (0.4, 0, −0.53)", "sizes_of_the_largest_moments_within_atomic_spheres_μB": {"Fe": 4.04, "Cl": 0.12}}, "structure": {"cell": {"a": 9.712, "b": 9.424, "c": 8.297, "beta": 108.91}, "sites": [["N", "4c", 0.1266, -0.0004, 0.6012], ["H", "4c", 0.0219, -0.0111, 0.7868], ["H", "4c", 0.0752, 0.1617, 0.7445], ["H", "4c", 0.0789, 0.5454, 0.7281], ["H", "4c", 0.1076, 0.7859, 0.6617], ["H", "4c", 0.1442, 0.816, 0.4671], ["H", "4c", 0.137, 0.1965, 0.4885], ["H", "4c", 0.2106, 0.0502, 0.4051], ["H", "4c", 0.2113, 0.6391, 0.8537], ["H", "4c", 0.2312, 0.9959, 0.6892], ["Fe", "2a", 0, 0.6261, 0], ["C", "4c", 0.0269, 0.0623, 0.6874], ["C", "4c", 0.0725, 0.3325, 0.0758], ["C", "4c", 0.0816, 0.8507, 0.5477], ["C", "4c", 0.1218, 0.086, 0.4482], ["O", "4c", 0.1116, 0.6044, 0.8329], ["O", "4c", 0.1183, 0.4563, 0.1322], ["O", "4c", 0.1313, 0.2192, 0.1314], ["Cl", "2b", 0, 0.4479, 0.5], ["Cl", "4c", 0.1705, 0.7857, 0.1583]], "relaxed_in": "r²SCAN+U+rVV10 (U = 2.5 eV on Fe)", "starting_structure": "a measured one from the Crystallography Open Database"}, "ground_state": {"method": "r²SCAN+U+rVV10", "program": "dft", "energy_above_hull_meV_per_atom": 156, "band_gap_eV": 2.49, "magnetic_order": "ferromagnetic", "kind_of_order_is_decided_in_this_method": false}, "notes_on_the_results": {"notes": ["The valence top is in the majority spin, and the conduction bottom in the other.", "The remaining notes are on the crystal's structure and ground state.", "Its volume ends 5% smaller than in the measured structure from which it began. The calculation leaves out thermal and zero-point expansion.", "The magnetic order is undecided, since the lowest states are too close to rank with confidence."]}, "run_times": {"this_property": ["HSE06 single point with band energies (38 atoms, 18 k-points, bands at 6 k-points, spin-polarised): 44 s on 16 vCPUs (AMD EPYC)."]}}